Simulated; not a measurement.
{"material": "amorphous SiO₂/largely crystalline HfO₂ with an oxide layer of 75% Lu and 25% La", "family": "dipole layers between amorphous silica and largely crystalline hafnia", "design": {"dopant": "La", "codopant": "Lu", "share": 75}, "added_cations_1e14_per_cm2": {"La": 1.81, "Lu": 5.44}, "method": "Learned potentials made this structure. NEP89 quenched the two films, and PET-MAD relaxed them, and then, with every mass set to 25 u, melted the middle of the stack at 5000 K, held it at 3200 K for 4.5 ps, cooled it to 1400 K in 9 ps and then to 100 K, and relaxed it. r²SCAN at 500 eV (PAW, Γ point, dipole correction) then relaxed it for up to 12 steps, towards 0.12 eV/Å. Atoms tagged 0 stayed where the potentials put them, and those tagged 2 moved as one body. The undoped stacks' and crystalline oxides' values were calculated beforehand in the DFT code, with the same PAW files. A threshold shift is the vacuum step of a blank, which is the same stack with a layer of HfO₂, less this stack's.", "check_against_measurements": "This method missed its check: for six elements, differences between mean shifts were 0.32 V off, where 0.25 was allowed and predicting no change gives 0.44. That supports a large change's direction, and not its size. The other quantities are unchecked. No measured shift was compared for Lu.", "limits": "There is no silicon channel, gate metal or fixed charge, and the layer was put at the interface by hand. The potentials have no explicit long-range electrostatics. PET-MAD's energies favour large dipoles more than r²SCAN's do, so it probably exaggerates differences between layers. The slab's free faces can set its gap. The melt's height is fixed by an assumed volume for each oxide, which the added thickness mostly repeats.", "note": "This is one small glass. Its step scatters from glass to glass by 0.6 to 1.2 V, depending on the layer, so only the mean of many is a prediction. A state's shares are as the DFT code divides it among the atoms, and another division would give other shares.", "zero_of_the_shifts": "The blank only adds HfO₂ to HfO₂, which should shift nothing, yet its vacuum step lies 0.26 ± 0.05 V from that of the stack with no layer, for an unknown cause. So the zero of these shifts is unsure by about that much, and those from the blank were mostly more negative than the measured ones.", "threshold_shift_of_all_cells_V": {"mean": -0.294, "standard_error": 0.073, "cells": 128, "mean_from_the_stack_with_no_layer": -0.029}, "r2SCAN": {"vacuum_step_hafnia_less_silica_eV": -0.549, "slab_gap_eV": 4.209, "highest_filled_state_shares": {"O": 0.95, "Si": 0.0, "Hf": 0.05, "La": 0.0, "Lu": 0.0}, "lowest_empty_state_shares": {"O": 0.45, "Si": 0.0, "Hf": 0.54, "La": 0.0, "Lu": 0.01}, "threshold_shift_V": -0.839, "largest_force_left_eV_per_angstrom": 0.098, "dopants": {"La": {"effective_coordination_number": 5.53, "oxygen_bond_angstrom": 2.403, "share_of_its_oxygens_on_Si": 0.33, "share_of_its_oxygens_on_Hf": 0.67}, "Lu": {"effective_coordination_number": 5.48, "oxygen_bond_angstrom": 2.224, "share_of_its_oxygens_on_Si": 0.4, "share_of_its_oxygens_on_Hf": 0.64}}, "Si_O_Si_bridges": 42, "oxygens_on_one_Si": 12, "O_O_bonds": 0}, "structure_from_the_learned_potentials": {"cell_angstrom": [10.5, 10.5, 29.0], "elements": "O O O Si O O Si Si O O O O O O Si O O Si Si O O O Si O O Si Si Si Si O O O Si Si O O O O O O O O O Si O Si O O O O O O Si Si Si O Si O Si O Si O O Si O Si Si O O O O O O O Hf O O O Hf O O O Hf O O O O Hf Hf Hf O Hf Hf Hf O Hf Hf O Hf O Hf Hf O O O Hf Hf O O O O O Hf O O O Hf O O O Hf Hf O Hf O Hf Hf O O O O O O O O O Hf O O O O O O O O La O Lu O Lu O O O Lu O La O O Lu Lu O Lu O O", "tags": "00101011101100111000011000001111010101111000110011001100011111110000110021212221121112122211212111211121221221111212221222212111111222112222121211111111111111111111", "positions_angstrom": [[1.993, 1.491, 8.782], [4.124, 2.274, 7.385], [2.488, 8.525, 12.036], [9.264, 4.665, 5.86], [7.688, 8.885, 12.186], [5.684, 2.677, 5.353], [4.709, 9.956, 9.45], [3.816, 4.051, 11.047], [8.543, 8.666, 9.736], [8.797, 4.752, 7.415], [2.255, 9.991, 14.232], [0.983, 5.911, 9.856], [2.145, 7.383, 7.845], [10.11, 0.345, 8.537], [6.609, 5.254, 10.655], [8.038, 0.258, 14.245], [3.56, 3.602, 9.547], [0.971, 0.713, 7.774], [4.201, 2.12, 5.779], [4.209, 0.537, 5.417], [8.827, 8.846, 5.87], [4.149, 2.679, 11.907], [8.716, 10.211, 9.128], [0.707, 1.694, 6.492], [6.186, 9.282, 5.85], [2.077, 8.446, 6.612], [9.853, 7.606, 6.18], [4.667, 9.713, 6.238], [4.954, 1.219, 11.775], [7.005, 6.782, 10.802], [8.732, 3.244, 9.657], [6.714, 4.732, 9.12], [0.854, 7.152, 8.81], [8.935, 3.474, 11.263], [7.365, 2.613, 7.484], [5.078, 5.038, 11.191], [4.688, 10.034, 7.826], [3.187, 9.643, 9.89], [0.602, 6.258, 12.701], [0.869, 8.418, 9.862], [3.931, 0.206, 12.533], [10.065, 7.369, 7.806], [2.804, 2.816, 5.206], [7.881, 3.848, 8.402], [5.076, 0.89, 10.205], [6.735, 1.242, 14.257], [1.689, 9.894, 7.217], [1.978, 3.761, 7.483], [10.385, 4.176, 11.363], [3.177, 2.67, 15.347], [3.549, 8.567, 5.937], [7.71, 10.076, 7.873], [3.304, 9.311, 13.177], [0.96, 5.369, 11.417], [2.926, 2.761, 8.352], [8.186, 3.61, 5.187], [1.425, 3.113, 6.098], [5.84, 8.953, 10.071], [0.656, 10.001, 14.591], [9.093, 2.349, 12.414], [7.258, 8.384, 10.698], [7.602, 4.406, 11.659], [6.272, 1.348, 12.661], [1.828, 9.353, 10.769], [9.304, 6.249, 5.444], [7.235, 2.443, 5.862], [7.643, 9.903, 6.263], [7.726, 0.898, 5.571], [8.336, 0.592, 10.389], [2.443, 4.611, 11.701], [0.268, 4.088, 5.527], [0.856, 7.983, 5.629], [8.209, 4.813, 23.76], [9.449, 7.305, 15.62], [1.665, 3.06, 23.384], [1.289, 2.145, 19.134], [8.207, 1.314, 23.756], [0.194, 10.061, 21.999], [9.58, 8.31, 22.285], [3.806, 6.0, 17.613], [0.255, 1.029, 14.128], [0.192, 3.062, 21.997], [2.789, 4.575, 16.095], [4.117, 8.126, 20.046], [1.746, 4.783, 19.548], [2.917, 10.068, 21.801], [5.975, 2.746, 18.067], [1.666, 10.061, 23.386], [1.666, 6.56, 23.38], [6.917, 6.561, 23.388], [0.999, 3.917, 14.338], [4.43, 9.449, 18.609], [4.332, 8.313, 22.282], [2.856, 6.49, 19.495], [2.96, 8.313, 23.752], [8.182, 9.916, 19.306], [5.496, 4.813, 18.207], [8.931, 8.188, 20.098], [6.913, 3.06, 23.385], [5.564, 0.776, 15.223], [2.949, 3.112, 19.689], [8.063, 6.262, 19.816], [0.517, 1.312, 23.812], [0.617, 9.761, 16.191], [2.96, 4.81, 23.751], [9.58, 1.311, 22.285], [0.95, 0.785, 17.692], [5.769, 8.315, 23.813], [5.442, 3.06, 21.994], [4.687, 8.493, 16.949], [10.192, 10.164, 18.66], [4.652, 5.151, 15.201], [4.298, 7.18, 15.502], [2.918, 6.563, 21.796], [6.88, 4.456, 19.728], [5.444, 6.563, 21.998], [4.327, 1.31, 22.285], [0.519, 4.814, 23.81], [6.477, 6.737, 18.579], [8.168, 10.061, 21.801], [6.915, 10.061, 23.385], [9.578, 4.812, 22.285], [8.21, 8.311, 23.758], [0.265, 5.859, 14.697], [0.519, 8.308, 23.811], [6.573, 2.473, 19.958], [7.616, 7.009, 16.889], [3.115, 0.368, 17.789], [9.427, 4.891, 20.263], [6.19, 10.189, 18.977], [8.162, 8.864, 17.498], [8.166, 6.561, 21.802], [0.194, 6.56, 21.991], [5.768, 4.811, 23.809], [8.237, 1.408, 19.738], [3.586, 3.508, 17.744], [4.331, 4.811, 22.28], [5.766, 1.31, 23.811], [2.913, 3.057, 21.798], [2.959, 1.313, 23.76], [4.287, 4.774, 20.072], [8.164, 3.065, 21.801], [1.616, 7.694, 18.676], [5.446, 10.062, 21.992], [4.532, 1.732, 20.147], [2.138, 2.215, 13.378], [2.4, 6.513, 15.184], [9.524, 2.744, 14.752], [6.648, 7.148, 15.065], [10.382, 8.158, 17.631], [0.885, 5.076, 16.621], [4.354, 8.376, 13.91], [0.967, 0.08, 11.381], [6.797, 4.805, 14.692], [8.994, 4.846, 14.593], [10.313, 4.021, 18.389], [7.276, 2.722, 14.71], [6.937, 5.012, 16.742], [9.391, 0.227, 12.156], [4.497, 1.712, 16.753], [9.14, 6.3, 18.07], [8.134, 8.623, 14.22], [10.35, 2.134, 16.74], [10.179, 9.098, 13.69]]}, "structure_after_r2SCAN": {"cell_angstrom": [10.5, 10.5, 29.0], "elements": "O O O Si O O Si Si O O O O O O Si O O Si Si O O O Si O O Si Si Si Si O O O Si Si O O O O O O O O O Si O Si O O O O O O Si Si Si O Si O Si O Si O O Si O Si Si O O O O O O O Hf O O O Hf O O O Hf O O O O Hf Hf Hf O Hf Hf Hf O Hf Hf O Hf O Hf Hf O O O Hf Hf O O O O O Hf O O O Hf O O O Hf Hf O Hf O Hf Hf O O O O O O O O O Hf O O O O O O O O La O Lu O Lu O O O Lu O La O O Lu Lu O Lu O O", "tags": "00101011101100111000011000001111010101111000110011001100011111110000110021212221121112122211212111211121221221111212221222212111111222112222121211111111111111111111", "positions_angstrom": [[1.993, 1.491, 8.782], [4.124, 2.274, 7.385], [2.369, 8.464, 11.96], [9.264, 4.665, 5.86], [7.519, 8.915, 12.196], [5.684, 2.677, 5.353], [4.636, 9.941, 9.435], [3.841, 4.052, 11.048], [8.516, 8.734, 9.809], [8.797, 4.752, 7.415], [2.09, 9.815, 14.194], [0.952, 5.869, 9.783], [2.145, 7.383, 7.845], [10.11, 0.345, 8.537], [6.671, 5.242, 10.649], [7.964, 0.305, 14.171], [3.576, 3.62, 9.537], [0.971, 0.713, 7.774], [4.201, 2.12, 5.779], [4.209, 0.537, 5.417], [8.827, 8.846, 5.87], [4.048, 2.649, 11.885], [8.695, 10.251, 9.126], [0.707, 1.694, 6.492], [6.186, 9.282, 5.85], [2.077, 8.446, 6.612], [9.853, 7.606, 6.18], [4.667, 9.713, 6.238], [4.792, 1.169, 11.738], [6.975, 6.79, 10.756], [8.781, 3.234, 9.596], [6.711, 4.716, 9.116], [0.854, 7.152, 8.81], [9.025, 3.427, 11.187], [7.365, 2.613, 7.484], [5.181, 4.931, 11.266], [4.688, 10.034, 7.826], [3.112, 9.6, 9.833], [0.35, 6.163, 12.515], [0.795, 8.414, 9.832], [3.742, 0.163, 12.464], [10.065, 7.369, 7.806], [2.804, 2.816, 5.206], [7.881, 3.848, 8.402], [4.936, 0.89, 10.16], [6.559, 1.143, 14.145], [1.689, 9.894, 7.217], [1.978, 3.761, 7.483], [10.586, 3.929, 11.226], [2.956, 2.442, 14.857], [3.549, 8.567, 5.937], [7.71, 10.076, 7.873], [3.17, 9.24, 13.123], [0.956, 5.305, 11.324], [2.926, 2.761, 8.352], [8.186, 3.61, 5.187], [1.425, 3.113, 6.098], [5.774, 8.95, 10.052], [0.48, 9.855, 14.46], [9.11, 2.295, 12.328], [7.181, 8.401, 10.701], [7.76, 4.45, 11.594], [6.162, 1.206, 12.538], [1.759, 9.343, 10.727], [9.304, 6.249, 5.444], [7.235, 2.443, 5.862], [7.643, 9.903, 6.263], [7.726, 0.898, 5.571], [8.265, 0.672, 10.333], [2.498, 4.722, 11.651], [0.268, 4.088, 5.527], [0.856, 7.983, 5.629], [7.679, 4.534, 23.424], [9.188, 7.182, 15.426], [1.135, 2.781, 23.048], [0.818, 1.943, 18.933], [7.676, 1.035, 23.42], [-0.337, 9.782, 21.663], [9.05, 8.031, 21.95], [3.447, 5.804, 17.296], [0.105, 0.888, 14.007], [-0.339, 2.784, 21.661], [2.429, 4.304, 15.623], [3.688, 7.877, 19.762], [1.337, 4.567, 19.246], [2.386, 9.789, 21.465], [5.5, 2.497, 17.734], [1.135, 9.782, 23.051], [1.136, 6.281, 23.044], [6.386, 6.282, 23.052], [0.833, 3.828, 14.14], [3.922, 9.327, 18.43], [3.801, 8.034, 21.947], [2.468, 6.255, 19.155], [2.43, 8.034, 23.417], [7.7, 9.683, 19.004], [5.076, 4.565, 17.851], [8.457, 7.924, 19.746], [6.382, 2.781, 23.049], [5.413, 0.549, 15.058], [2.519, 2.871, 19.339], [7.587, 5.973, 19.507], [-0.014, 1.033, 23.477], [0.279, 9.56, 16.032], [2.43, 4.531, 23.415], [9.049, 1.032, 21.949], [0.513, 0.584, 17.518], [5.238, 8.036, 23.477], [4.911, 2.781, 21.659], [4.169, 8.382, 16.774], [9.718, 9.955, 18.436], [4.306, 5.002, 14.897], [3.892, 7.007, 15.334], [2.388, 6.284, 21.461], [6.408, 4.187, 19.394], [4.914, 6.284, 21.662], [3.797, 1.031, 21.949], [-0.012, 4.535, 23.474], [6.042, 6.499, 18.257], [7.637, 9.782, 21.466], [6.384, 9.782, 23.049], [9.047, 4.533, 21.95], [7.68, 8.032, 23.422], [-0.045, 5.778, 14.52], [-0.012, 8.03, 23.475], [6.09, 2.2, 19.63], [7.236, 6.776, 16.637], [2.626, 0.223, 17.526], [8.926, 4.595, 19.932], [5.726, 10.011, 18.692], [7.709, 8.697, 17.117], [7.636, 6.282, 21.466], [-0.336, 6.282, 21.655], [5.237, 4.532, 23.474], [7.771, 1.161, 19.455], [3.088, 3.267, 17.342], [3.8, 4.532, 21.945], [5.235, 1.032, 23.475], [2.382, 2.778, 21.462], [2.428, 1.034, 23.425], [3.848, 4.507, 19.726], [7.633, 2.786, 21.465], [1.244, 7.512, 18.394], [4.916, 9.783, 21.656], [4.034, 1.43, 19.805], [1.746, 2.115, 12.894], [2.059, 6.42, 14.891], [9.248, 2.588, 14.592], [6.437, 6.978, 14.784], [9.962, 7.968, 17.464], [0.588, 4.972, 16.35], [4.219, 8.28, 13.807], [0.91, 0.091, 11.334], [6.497, 4.723, 14.357], [8.733, 4.696, 14.433], [9.966, 3.879, 18.064], [6.996, 2.651, 14.536], [6.543, 4.8, 16.431], [9.219, 0.11, 12.12], [4.053, 1.458, 16.393], [8.74, 6.083, 17.799], [7.937, 8.614, 14.284], [9.994, 1.962, 16.53], [9.989, 8.98, 13.536]]}, "run_times": ["melt and quench of 2 cells with the learned potential PET-MAD, 64 runs (164 atoms): 2,063 to 4,478 s each on 4 vCPUs (AMD EPYC, Intel Xeon).", "r²SCAN relaxation, 128 runs (164 atoms): 134 to 1,118 s each on 16 vCPUs (AMD EPYC, Intel Xeon).", "HSE06 single point, 4 runs (164 atoms): 460 to 933 s each on 16 vCPUs (AMD EPYC, Intel Xeon)."]}